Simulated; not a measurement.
{"fragment": "C2H2", "formula": "C2H2", "face": "tetragonal MoSi₂(112)", "about": "Part of a network of reactions for the thermal atomic layer deposition of MoSi2 on itself. The slab was cut from the crystal at rev-vdW-DF2's lattice (a = 3.215, c = 7.867 Å), and is 8.3 Å thick, with its lowest 57% of atoms held and Si outermost. In rev-vdW-DF2 it had the lowest surface energy of 19 endings of 9 low-index faces that aren't polar, each in its smallest cell, at chemical potentials midway between those of the film's equilibria with its two neighbouring solids. In rev-vdW-DF2's tests of this slab with Cl, CO and an adatom, a finer k-mesh than the energies' moved an energy of adsorption by up to 0.02 eV (1.8%), a wider cell (where the site was the same) by 0.03 eV (2.3%), and more held layers by 0.09 eV (7.4%), where the percentages are of those energies' mean size. Its outer atoms shift off their symmetric places, in patterns that lie within 0.02 eV a cell of one another. The film is taken to be this form of the crystal, though it may grow in another, or be amorphous.", "method": "Plane-wave PAW DFT. rev-vdW-DF2 made the structures and vibrations, from starts that learned potentials proposed, and r²SCAN+rVV10, optB88-vdW and RPBE are single points on those structures. optB88-vdW is close kin to rev-vdW-DF2, so their agreement shows little, and RPBE has no dispersion, so it binds large fragments too weakly. A star marks what is adsorbed. Each fragment is alone in its cell on a clean face, where a film that grows is crowded and rough. Energies are electronic, with no zero-point energy unless they say so. The slab is Mo24Si60, with its lowest 48 atoms held, in a cell of 1.24 nm² by 25 Å, with a dipole correction. Its k-mesh is 2×2 shifted for structures and 3×3 for energies, which are extrapolated from a Gaussian smearing of 0.2 eV. Each energy had a search for lower electronic states. rev-vdW-DF2's also tested for a magnet, and the other methods have spin only where it found one. Free molecules and solids were relaxed in rev-vdW-DF2 too, in cells and meshes of their own, and each method has one cutoff for them and the slab. Atoms count as bonded within 1.22 times the sum of their covalent radii plus 0.1 Å, and hollows of different stacking aren't told apart. Wavenumbers are with the slab held still, so by the reduced mass the stretch of a bond to one of its atoms is too low, by up to about half where that atom is much the lighter.", "search": "The learned potential PET-MAD relaxed 40 starts, which were made by docking it at random sites. It then tried 16 changes to the lowest. Another learned potential relaxed 96 more starts. DFT relaxed 3 of the proposed structures.", "known_errors": ["Against 9 binding energies of H, O and small molecules on Ru, Rh and Ir, derived from measurements, the mean absolute error was 0.33 eV (29% of the mean size) in rev-vdW-DF2, 0.49 (43%) in r²SCAN+rVV10, 0.33 (29%) in optB88-vdW and 0.29 (25%) in RPBE. In rev-vdW-DF2, all of them were too strong. RPBE's error is mostly that of NH₃ and two alkanes, which it binds too weakly or not at all. In rev-vdW-DF2, 7 differences between them of over 0.2 eV (0.61 on average) were 25% off, and 100% had the right sign. So rev-vdW-DF2 missed our pass mark (0.2 eV and 25%, with differences under 50% off and 85% right in sign). Trends between faces are barely tested. No measured case had a halogen, a precursor or a large ligand, or was on Mo or a compound.", "A random 75 early fragments were searched again, about three times as hard and from another seed. In rev-vdW-DF2 that found a state over 0.1 eV lower (3% of a mean formation energy) in 6 of them, by at most 0.8 eV. The larger ones among them had had about 50 to 65 starts on PET-MAD, where later ones have 112."], "adsorption_energy_eV": {"reaction": "C2H2(g) → C2H2*", "rev-vdW-DF2": -2.32, "r²SCAN+rVV10": -2.58, "optB88-vdW": -2.24, "RPBE": -1.64, "range": "0.94 eV, 43% of their mean size (0.34 eV without RPBE)", "signs": "agree"}, "formation_energy_eV": {"reaction": "2 CH4(g) → C2H2* + 3 H2(g)", "rev-vdW-DF2": 2.18, "r²SCAN+rVV10": 2.33, "optB88-vdW": 2.19, "RPBE": 2.89, "range": "0.71 eV, 30% of their mean size (0.15 eV without RPBE)", "signs": "agree"}, "desorption": {"about": "Whole, by detailed balance with an ideal gas, assuming that every collision sticks with no barrier, on 15 sites a nm². It may react sooner. The adsorbate's atoms vibrate harmonically on a rigid slab, with imaginary modes and those under 50 cm⁻¹ raised to that, which understates the entropy of what is loosely bound.", "°C": [200, 300, 400], "rev-vdW-DF2_zero_point_change_on_adsorbing_eV": 0.1, "free_energy_of_adsorption_at_10_Pa_eV": {"rev-vdW-DF2": [-1.02, -0.76, -0.49], "r²SCAN+rVV10": [-1.28, -1.02, -0.76], "optB88-vdW": [-0.94, -0.67, -0.41], "RPBE": [-0.35, -0.08, 0.18]}, "log10_rate_constant_per_s": {"rev-vdW-DF2": [-6.7, -2.5, 0.4], "r²SCAN+rVV10": [-9.5, -4.8, -1.5], "optB88-vdW": [-5.8, -1.8, 1.1], "RPBE": [0.5, 3.5, 5.5], "range": [10.0, 8.3, 7.0], "range_without_RPBE": [3.7, 3.0, 2.6]}}, "in_rev-vdW-DF2": {"bonded": "C to 1 Mo and 1 Si (×2)", "bonds_to_the_slab_Å": {"C1–Si(s)": [1.88], "C1–Mo(s)": [2.35], "C3–Si(s)": [1.84], "C3–Mo(s)": [2.33]}, "own_bonds_Å": {"C1–H2": 1.11, "C1–C3": 1.44, "C3–H4": 1.1}, "bader_charge_e": -1.7, "bader_charges_e": {"C1": -0.89, "H2": 0.03, "C3": -0.88, "H4": 0.05}, "work_function_eV": {"clean": 4.58, "with_it": 4.4}, "d_band_centre_of_the_bonded_atoms_when_clean_eV": -0.28, "largest_move_of_a_slab_atom_Å": 0.74, "wavenumbers_cm-1": "261 364 438 494 636 737 825 1058 1172 1206 2864 3020", "poses_and_their_eV_above_it_on_the_structures_mesh": [["C to 1 Mo and 1 Si (×2)", 0.0], ["C to 1 Mo and 1 Si (×2)", 0.04], ["C to 1 Si (×2)", 0.37]], "structure_Å": "C1 0.00 0.00 0.85; H2 0.73 0.41 1.57; C3 -0.31 -1.39 1.03; H4 0.30 -1.94 1.77; Mo(s) 0.47 -1.13 -1.15; Si(s) -0.60 1.34 -0.33; Si(s) -1.54 -2.29 0.00"}, "run_times": ["a search for a fragment's poses with the learned potential PET-MAD (88 atoms): 133 s on 16 vCPUs (AMD EPYC).", "relaxations with a learned potential, and not DFT (88 atoms): 24 s on one shared H100.", "rev-vdW-DF2 relaxation of a slab, 4 runs (84 to 88 atoms): 23 to 79 s each on 16 vCPUs (AMD EPYC).", "rev-vdW-DF2 single point on a slab, with a search for lower electronic states, 3 runs (84 to 88 atoms): 16 to 254 s each on 16 vCPUs (AMD EPYC).", "r²SCAN+rVV10 single point on a slab, with a search for lower electronic states, 2 runs (84 to 88 atoms): 90 to 92 s each on 16 vCPUs (AMD EPYC).", "optB88-vdW single point on a slab, with a search for lower electronic states, 2 runs (84 to 88 atoms): 29 to 35 s each on 16 vCPUs (AMD EPYC).", "RPBE single point on a slab, with a search for lower electronic states, 2 runs (84 to 88 atoms): 28 to 41 s each on 16 vCPUs (AMD EPYC).", "rev-vdW-DF2 force constants of an adsorbate by finite differences in the DFT code (88 atoms): 243 s on 16 vCPUs (AMD EPYC)."]}